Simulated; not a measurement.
{"formula": "PdCu5Au4", "space_group": "P4/mmm", "property": "orbital make-up of the electronic states", "method": {"name": "r²SCAN, with Löwdin's projections of the states", "program": "our DFT code", "known_error": "In our tests on 61 crystals, our DFT code and VASP agreed within 0.05 eV on a centre and 1 point on a share nine times in ten, but another choice of orbitals often changes a share by 10 to 60% of itself, and typically moves a centre by 0.1 eV, or by 0.3 for an early metal's d and 0.7 for a metal's p."}, "notes": ["Our DFT code projects the states on free atoms' orbitals, made orthogonal by Löwdin's method, and our own script averages over energy, so counts and shares are approximate.", "A shell's centre is the mean energy of the middle 80% of its filled states, over all its element's atoms, and its marks are the means around their 10% and 90% points. Its count includes its share of the bonds, so a formally empty shell has one too.", "Energies are from the Fermi level, and states are counted down to −12 eV. A shell may have gaps between its marks, so its centre is a mean and needn't be a level. Weight in a distant band can pull a mark far out, and the centre too.", "Densities of states are of both spins, and are converged to about 5%, except beside narrow peaks and in dips. Those at the Fermi level are averaged over about 0.1 eV, so beside a steep edge they take in its tail.", "These states are calculated without spin–orbit coupling, which would split Au 5d."], "caution": "Some of these results are doubtful; see the notes after them.", "values": {"filled_shells": {"Pd 4d": {"electrons_per_atom": 9.5, "centre_eV": -2.72, "lower_mark_eV": -4.6, "upper_mark_eV": -0.9}, "Cu 3d": {"electrons_per_atom": 9.8, "centre_eV": -2.47, "lower_mark_eV": -4.4, "upper_mark_eV": -1.5}, "Au 5d": {"electrons_per_atom": 9.7, "centre_eV": -4.85, "lower_mark_eV": -6.5, "upper_mark_eV": -2.3}}, "states_at_the_fermi_level_per_eV_per_atom": 0.27, "mean_states_per_eV_per_atom_in_ranges_from_the_fermi_level": {"−1.5 to 0 eV": 0.63, "−0.3 to 0 eV": 0.28, "0 to 0.3 eV": 0.27, "0 to 1.5 eV": 0.27}, "shares_at_the_fermi_level_percent": {"Cu 3d": 19, "Au 5d": 12, "Pd 4d": 8, "the rest": 61}, "states_at_the_fermi_level_per_eV_per_atom_of_its_element": {"Pd 4d": 0.21, "Cu 3d": 0.1, "Au 5d": 0.082}}, "structure": {"cell": {"a": 2.876, "c": 17.228}, "sites": [["Pd", "1a", 0, 0, 0], ["Cu", "1d", 0.5, 0.5, 0.5], ["Cu", "2h", 0.5, 0.5, 0.0934], ["Cu", "2h", 0.5, 0.5, 0.2961], ["Au", "2g", 0, 0, 0.194], ["Au", "2g", 0, 0, 0.3981]], "relaxed_in": "r²SCAN", "starting_structure": "a calculated one from the Alexandria database"}, "ground_state": {"method": "r²SCAN", "program": "our DFT code", "energy_above_hull_meV_per_atom": 17, "magnetic_order": "none"}, "notes_on_the_results": {"notes": ["Within 1.5 eV of the Fermi level the density of states, per eV and atom and averaged over about 0.1 eV, is highest (1.19) at the lower end of that range. Within 1.5 eV of the Fermi level it is lowest (0.26) at +0.55 eV.", "The rest of the states lies in shells that aren't named, such as most elements' outer s, or in no orbital, as between the atoms. At the Fermi level it is so large that the named shells are a poor description. Most metals' empty p shells aren't projected on, so their neighbours' counts and shares take in part of that weight."]}, "run_times": {"this_property": ["Our DFT code, r²SCAN single point with density of states (10 atoms, 432 k-points, 2,116-point k-mesh for the density of states): 22 s on 16 vCPUs (AMD EPYC)."]}}